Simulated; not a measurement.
{"formula": "C12H7NO3", "space_group": "P-1", "property": "electric field gradients and quadrupole couplings", "method": {"name": "r²SCAN+rVV10", "program": "dft", "known_error": "In our tests on 74 crystals, 83 quadrupole couplings of various elements lay typically 10% from the measured ones, and within 25% four times in five, though small ones can be far off."}, "notes": ["The gradients are for atoms at rest. Vzz is the tensor's principal value of largest size. A coupling is the size of eQVzz/h, for the isotope's tabulated quadrupole moment Q (Stone, IAEA, INDC(NDS)-0833, 2021). A site's number counts its element's sites in the structure's order.", "Our tests had no ²H, and no ¹⁴N in a molecule. Where water or a CH₃, NH₃ or NH₄ group turns, a measured coupling is an average, and can be far smaller.", "The remaining notes are on the crystal's structure and ground state.", "In a crystal of molecules, the gap in r²SCAN+rVV10 was typically 35 to 45% narrower than by G₀W₀ in our tests."], "caution": "Some of these results are doubtful; see the notes after them.", "values": {"sites": {"C1": {"Vzz_1e21_V_per_m2": 2.47, "asymmetry": 0.28}, "C2": {"Vzz_1e21_V_per_m2": 3.0, "asymmetry": 0.36}, "C3": {"Vzz_1e21_V_per_m2": -3.86, "asymmetry": 0.51}, "C4": {"Vzz_1e21_V_per_m2": 2.43, "asymmetry": 0.29}, "C5": {"Vzz_1e21_V_per_m2": 2.7, "asymmetry": 0.19}, "C6": {"Vzz_1e21_V_per_m2": 1.82, "asymmetry": 0.55}, "C7": {"Vzz_1e21_V_per_m2": -3.44, "asymmetry": 0.53}, "C8": {"Vzz_1e21_V_per_m2": 3.2, "asymmetry": 0.09}, "C9": {"Vzz_1e21_V_per_m2": -2.74, "asymmetry": 0.83}, "C10": {"Vzz_1e21_V_per_m2": 2.35, "asymmetry": 0.19}, "C11": {"Vzz_1e21_V_per_m2": 2.68, "asymmetry": 0.23}, "C12": {"Vzz_1e21_V_per_m2": 2.85, "asymmetry": 0.08}, "H1": {"Vzz_1e21_V_per_m2": 2.88, "asymmetry": 0.05, "isotope": "2H", "quadrupole_coupling_size_MHz": 0.199, "highest_NQR_line_MHz": 0.151}, "H2": {"Vzz_1e21_V_per_m2": 2.86, "asymmetry": 0.06, "isotope": "2H", "quadrupole_coupling_size_MHz": 0.198, "highest_NQR_line_MHz": 0.151}, "H3": {"Vzz_1e21_V_per_m2": 2.83, "asymmetry": 0.05, "isotope": "2H", "quadrupole_coupling_size_MHz": 0.196, "highest_NQR_line_MHz": 0.149}, "H4": {"Vzz_1e21_V_per_m2": 2.87, "asymmetry": 0.06, "isotope": "2H", "quadrupole_coupling_size_MHz": 0.199, "highest_NQR_line_MHz": 0.152}, "H5": {"Vzz_1e21_V_per_m2": 2.92, "asymmetry": 0.04, "isotope": "2H", "quadrupole_coupling_size_MHz": 0.202, "highest_NQR_line_MHz": 0.153}, "H6": {"Vzz_1e21_V_per_m2": 2.89, "asymmetry": 0.06, "isotope": "2H", "quadrupole_coupling_size_MHz": 0.2, "highest_NQR_line_MHz": 0.152}, "H7": {"Vzz_1e21_V_per_m2": 2.83, "asymmetry": 0.05, "isotope": "2H", "quadrupole_coupling_size_MHz": 0.196, "highest_NQR_line_MHz": 0.149}, "O1": {"Vzz_1e21_V_per_m2": 15.0, "asymmetry": 0.49, "isotope": "17O", "quadrupole_coupling_size_MHz": 9.26, "highest_NQR_line_MHz": 2.66}, "O2": {"Vzz_1e21_V_per_m2": -22.1, "asymmetry": 0.69, "isotope": "17O", "quadrupole_coupling_size_MHz": 13.7, "highest_NQR_line_MHz": 3.81}, "O3": {"Vzz_1e21_V_per_m2": -22.0, "asymmetry": 0.7, "isotope": "17O", "quadrupole_coupling_size_MHz": 13.6, "highest_NQR_line_MHz": 3.79}, "N": {"Vzz_1e21_V_per_m2": -2.38, "asymmetry": 0.11, "Vzz_axis": "at 62° to its shortest bond (to O)", "isotope": "14N", "quadrupole_coupling_size_MHz": 1.18, "highest_NQR_line_MHz": 0.916}}}, "structure": {"cell": {"a": 6.782, "b": 6.851, "c": 10.42, "alpha": 75.25, "beta": 85.83, "gamma": 69.08}, "sites": [["C", "2i", 0.0055, 0.1876, 0.3176], ["C", "2i", 0.0122, 0.6951, 0.2668], ["C", "2i", 0.0221, 0.2084, 0.1823], ["C", "2i", 0.0651, 0.7322, 0.0335], ["C", "2i", 0.1471, 0.6914, 0.1606], ["C", "2i", 0.15, 0.7417, 0.9025], ["C", "2i", 0.1524, 0.2215, 0.9831], ["C", "2i", 0.1956, 0.7829, 0.6314], ["C", "2i", 0.2023, 0.2586, 0.7551], ["C", "2i", 0.2916, 0.2139, 0.8802], ["C", "2i", 0.35, 0.7139, 0.8487], ["C", "2i", 0.3706, 0.7351, 0.7129], ["H", "2i", 0.0705, 0.6604, 0.367], ["H", "2i", 0.1411, 0.1517, 0.3797], ["H", "2i", 0.2196, 0.796, 0.526], ["H", "2i", 0.3129, 0.6567, 0.1778], ["H", "2i", 0.4592, 0.174, 0.8932], ["H", "2i", 0.4859, 0.6782, 0.9109], ["H", "2i", 0.4767, 0.2853, 0.3323], ["O", "2i", 0.2067, 0.1846, 0.1134], ["O", "2i", 0.2624, 0.2994, 0.5311], ["O", "2i", 0.4706, 0.7841, 0.3379], ["N", "2i", 0.3407, 0.2576, 0.642]], "relaxed_in": "r²SCAN+rVV10", "starting_structure": "a measured one from the Crystallography Open Database"}, "ground_state": {"method": "r²SCAN+rVV10", "program": "dft", "energy_above_hull_meV_per_atom": 370, "magnetic_order": "none"}, "notes_on_the_results": {"notes": ["By Löwdin's projections, N's p orbital along the axis of Vzz holds 1.13 electrons, and the two across it 1.06 each on average. These counts move charge from anions to cations, so they compare only between sites with like neighbours, and to about 0.03 electron. In our tests an imbalance of under 0.2 electron followed the gradient poorly.", "Where the asymmetry is near 1, Vzz's sign and axis say little.", "The remaining notes are on the crystal's structure and ground state.", "Its volume ends 7% smaller than in the measured structure from which it began. The calculation leaves out thermal and zero-point expansion."]}, "run_times": {"this_property": ["r²SCAN+rVV10 single point with electric field gradients (46 atoms, 90 k-points): 26 s on 16 vCPUs (Intel Xeon).", "r²SCAN+rVV10 single point (46 atoms, 90 k-points): 28 s on 16 vCPUs (AMD EPYC).", "Together these used 14 vCPU-minutes."]}}